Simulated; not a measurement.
{"formula": "Na2Sr2TeO6", "space_group": "C2/m", "property": "relaxed structure and formation energy", "method": {"name": "r²SCAN", "program": "dft", "known_error": "On oxides and halides in our tests, it missed measured formation enthalpies by 0.07 eV per atom and volumes by 1% on average. Its competing phases and elements may have used any of our builds. Put on one zero, their energies agreed within 0.13 meV per atom in nine of ten, but about one magnetic run in fifty ended in another state."}, "notes": ["A learned potential took the relaxation's first steps, and DFT finished it. No distortion of lower symmetry was looked for, except any that an order of spins or orbitals brings, so the crystal may be unstable against one.", "The values with spin–orbit coupling rest on a further run, with no atom moved. All the others leave it out.", "The hull is built from a list of measured and predicted phases of these elements, in the same method. Most of those were relaxed by a learned potential and then loosely by DFT, which in a few left the potential's cell as it was.", "A label such as O1 counts that element's sites, in the structure's order.", "The formation energy is relative to bcc Na, fcc Sr (ferromagnetic in r²SCAN, unlike the real metal; the moments lower that metal by about 8 meV per Sr atom), trigonal Te and O₂ molecules.", "Our list of phases has no other structure of this formula, so none was compared.", "The gap in r²SCAN is typically 20 to 30% too narrow, by our tests."], "values": {"formation_energy_eV_per_atom": -2.112, "energy_above_hull_meV_per_atom": 93, "cohesive_energy_eV_per_atom": 4.39, "band_gap_eV": 2.9, "gap_is_direct": true, "least_direct_gap_eV": 2.9, "density_g_per_cm3": 4.04, "volume_Å3_per_atom": 16.63, "magnetic_order": "none", "formation_energy_with_spin_orbit_eV_per_atom": -2.106, "band_gap_with_spin_orbit_eV": 2.9, "least_direct_gap_with_spin_orbit_eV": 2.9, "dimensions_of_bonding": 3, "is_polar": false, "nearest_neighbours_Å": {"Te–O": 1.95, "Na–O": 2.31, "Sr–O": 2.5}, "neighbours": {"Na": "4 O (2 at 2.31 and 2 at 2.37 Å) [NaO₄, with angles of 73, 108 and 179°]", "Sr": "6 O (2 at 2.50, 2 at 2.52 and 2 at 2.54 Å)", "Te": "6 O (2 at 1.95 and 4 at 1.96 Å) [TeO₆ octahedron]", "O1": "1 Te at 1.95 Å, 2 Na at 2.37 Å and 2 Sr at 2.54 Å", "O2": "1 Te at 1.96 Å, 1 Na at 2.31 Å and 2 Sr at 2.50 and 2.52 Å"}, "shortest_distances_of_other_pairs_Å": {"Na–Na": 2.78, "Sr–Sr": 3.38, "Na–Sr": 3.62}, "lowest_mixture_of_other_formulas": [{"formula": "Na4TeO5", "space_group": "P-1", "share_of_atoms": 0.455, "formation_energy_eV_per_atom": -1.699, "structure_is_from": "the Materials Project"}, {"formula": "Sr3TeO6", "space_group": "P-1", "share_of_atoms": 0.455, "formation_energy_eV_per_atom": -2.558, "structure_is_from": "the Materials Project"}, {"formula": "SrO", "space_group": "Fm-3m", "share_of_atoms": 0.091, "formation_energy_eV_per_atom": -2.976, "structure_is_from": "the Materials Project"}], "energy_above_that_mixture_meV_per_atom": 93}, "structure": {"cell": {"a": 6.154, "b": 10.409, "c": 5.864, "beta": 103.21}, "sites": [["Na", "4g", 0, 0.1337, 0], ["Sr", "4h", 0, 0.3379, 0.5], ["Te", "2c", 0, 0, 0.5], ["O", "4i", 0.2107, 0, 0.2978], ["O", "8j", 0.1732, 0.1363, 0.689]], "relaxed_in": "r²SCAN", "before_relaxation": {"source": "a calculated one from the Alexandria database", "space_group": "C2/m", "cell": {"a": 6.203, "b": 10.54, "c": 5.953, "beta": 102.67}, "sites": [["Na", "4g", 0, 0.1326, 0], ["Sr", "4h", 0, 0.3373, 0.5], ["Te", "2c", 0, 0, 0.5], ["O", "4i", 0.2142, 0, 0.2985], ["O", "8j", 0.1724, 0.1367, 0.6884]]}}, "notes_on_the_results": {"notes": ["Through its 4 O, Na shares edges with 1 Na and 2 Te, and corners with 8 Sr. Through its 6 O, Sr shares edges with 3 Sr and 3 Te, and corners with 8 Na. Through its 6 O, Te shares edges with 4 Na and 6 Sr.", "No moments survive from a start with parallel spins.", "The band gap is direct, at Γ."]}, "run_times": {"relaxation_and_ground_state": ["The learned potential PET-MAD, first guess at the structure, which DFT may not use (11 atoms): 10 s on 4 vCPUs (AMD EPYC).", "r²SCAN single point, 3 runs (11 atoms): from 5 s (36 k-points) to 8 s (252 k-points) on 4 vCPUs (AMD EPYC), summing to 19 s.", "r²SCAN relaxation (11 atoms, 60 k-points, 5 steps): 6 s on 4 vCPUs (AMD EPYC).", "r²SCAN single point with band energies, 2 runs (11 atoms, 60 k-points): 6 s (bands at 16 k-points) and 9 s (bands at 94 k-points) on 4 vCPUs (AMD EPYC).", "r²SCAN+SOC single point with band energies (11 atoms, 36 k-points, bands at 10 k-points): 4 s on 16 vCPUs (AMD EPYC).", "Together these used 4.4 vCPU-minutes."]}}